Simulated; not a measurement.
{"formula": "MgAg3", "space_group": "I4/mmm", "property": "relaxed structure and formation energy", "method": {"name": "r²SCAN", "program": "dft", "known_error": "On alloys and other crystals with few anions or none in our tests, it missed measured formation enthalpies by 0.05 eV per atom and volumes by 1.5% on average. Its competing phases and elements may have used any of our builds. Put on one zero, their energies agreed within 0.13 meV per atom in nine of ten, but about one magnetic run in fifty ended in another state."}, "notes": ["A learned potential took the relaxation's first steps, and DFT finished it. No distortion of lower symmetry was looked for, except any that an order of spins or orbitals brings, so the crystal may be unstable against one.", "The hull is built from a list of measured and predicted phases of these elements, in the same method. Most of those were relaxed by a learned potential and then loosely by DFT, which in a few left the potential's cell as it was.", "In our tests the cohesive energies of 22 transition metals missed by 0.4 eV per atom on average, and a compound carries its elements' errors in proportion.", "The states at the Fermi level are averaged over about 0.1 eV.", "A label such as Ag1 counts that element's sites, in the structure's order.", "The formation energy is relative to hcp Mg and fcc Ag."], "values": {"formation_energy_eV_per_atom": -0.132, "energy_above_hull_meV_per_atom": 0, "cohesive_energy_eV_per_atom": 2.71, "band_gap_eV": 0.0, "states_at_fermi_level_per_eV_per_atom": 0.24, "unenhanced_sommerfeld_coefficient_mJ_per_K2_per_mol_of_atoms": 0.56, "density_g_per_cm3": 8.29, "volume_Å3_per_atom": 17.42, "magnetic_order": "none", "dimensions_of_bonding": 3, "is_polar": false, "nearest_neighbours_Å": {"Ag–Ag": 2.89, "Mg–Ag": 2.89}, "neighbours": {"Mg": "12 Ag (4 at 2.89 and 8 at 2.92 Å) [cuboctahedron]", "Ag1": "8 Ag (4 at 2.89 and 4 at 2.92 Å) and 4 Mg at 2.92 Å [cuboctahedron]", "Ag2": "4 Mg at 2.89 Å and 8 Ag at 2.92 Å [cuboctahedron]", "Ag3": "8 Ag (4 at 2.89 and 4 at 2.92 Å) and 4 Mg at 2.92 Å [cuboctahedron]"}, "lowest_mixture_of_other_formulas": [{"formula": "Mg3Ag8", "space_group": "C2/m", "share_of_atoms": 0.733, "formation_energy_eV_per_atom": -0.133, "structure_is_from": "Alexandria"}, {"formula": "Mg3Ag13", "space_group": "P4mm", "share_of_atoms": 0.267, "formation_energy_eV_per_atom": -0.098, "structure_is_by_analogy": true}], "energy_above_that_mixture_meV_per_atom": -8}, "measured": ["Measured on MgAg3 (Pm-3m): volume 17.34 Å³/atom (diffraction)."], "structure": {"cell": {"a": 4.127, "c": 16.363}, "sites": [["Mg", "4e", 0, 0, 0.1265], ["Ag", "4c", 0, 0.5, 0], ["Ag", "4d", 0, 0.5, 0.25], ["Ag", "4e", 0, 0, 0.3761]], "relaxed_in": "r²SCAN", "before_relaxation": {"source": "a calculated one from the Alexandria database", "space_group": "I4/mmm", "cell": {"a": 4.111, "c": 16.98}, "sites": [["Mg", "4e", 0, 0, 0.1261], ["Ag", "4c", 0, 0.5, 0], ["Ag", "4d", 0, 0.5, 0.25], ["Ag", "4e", 0, 0, 0.3761]]}}, "notes_on_the_results": {"notes": ["Another structure of this formula, one built by analogy with a form of MgAu₃, in space group Cmcm, lies 2 meV per atom above the crystal, which counts as a tie, and has nearly the same volume.", "Another structure of this formula, one from the Materials Project in space group Pm-3m, lies 7 meV per atom above the crystal.", "No lower state came from starting with parallel spins."]}, "run_times": {"relaxation_and_ground_state": ["The learned potential PET-MAD, first guess at the structure, which DFT may not use (8 atoms): 13 s on 4 vCPUs (Intel Xeon).", "r²SCAN single point, 5 runs (8 atoms): from 5 s (243 k-points, light settings) to 10 s (675 k-points) on 4 vCPUs, summing to 40 s.", "r²SCAN relaxation (8 atoms, 243 k-points, 6 steps): 14 s on 4 vCPUs (AMD EPYC).", "r²SCAN relaxation (8 atoms, 675 k-points, 5 steps): 9 s on 16 vCPUs (AMD EPYC).", "r²SCAN single point with band energies (8 atoms, 400 k-points, bands at 157 k-points): 19 s on 4 vCPUs (Intel Xeon).", "Together these used 8.1 vCPU-minutes."]}}